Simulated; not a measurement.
{"formula": "KZnInBr4", "space_group": "P2_1/m", "property": "effective masses", "method": {"name": "r²SCAN+rVV10 without spin–orbit coupling or phonons, as the bare bands' conductivity masses, averaged over each edge's carriers at 300 K", "program": "The DFT code and BoltzTraP2 26.3.1", "known_error": "In our tests against HSE06 with spin–orbit coupling, r²SCAN's mean masses were 8% off for the electrons of 12 semiconductors and 13% off for the holes of nine, which were mostly too light."}, "notes": ["A carrier's mass is the harmonic mean over directions.", "The distance to the next band is the least at one k-point, among the states within 0.1 eV of the edge.", "Spin–orbit coupling on its heavy atoms can change the masses markedly.", "Coordinates of k are in the reciprocal axes of the conventional cell.", "The remaining notes are on the crystal's structure and ground state.", "The gap of a halide in r²SCAN+rVV10 is typically 25 to 35% too narrow, by our tests."], "structure": {"cell": {"a": 7.052, "b": 7.293, "c": 9.136, "beta": 109.16}, "sites": [["K", "2e", 0.2091, 0.25, 0.0432], ["Zn", "2e", 0.7888, 0.25, 0.2118], ["In", "2e", 0.2747, 0.25, 0.5735], ["Br", "2e", 0.5777, 0.25, 0.3684], ["Br", "2e", 0.617, 0.25, 0.9371], ["Br", "4f", -0.0188, 0.0059, 0.7254]], "relaxed_in": "r²SCAN+rVV10", "starting_structure": "a calculated one from the Alexandria database"}, "values": {"electron_mass_mₑ": 0.75, "electron_masses_by_direction_mₑ": {"at 5° from [10−1]": 0.53, "along b": 0.71, "at 10° from [101]": 1.4}, "electron_density_of_states_mass_mₑ": 0.83, "effective_density_of_conduction_states_at_300_K_per_cm3": 1.9e+19, "conduction_bottom_at": "zone-boundary point k = (0, 0, 0.5)", "distance_to_the_next_conduction_band_eV": 0.34, "hole_mass_mₑ": 1.3, "hole_masses_by_direction_mₑ": {"at 3° from the normal to the ab plane": 1.1, "along b": 1.1, "at 3° from a": 2.2}, "hole_density_of_states_mass_mₑ": 2.0, "effective_density_of_valence_states_at_300_K_per_cm3": 7.1e+19, "valence_top_at": "near k = (0, 0.43, 0.49)", "distance_to_the_next_valence_band_eV": 0.0}, "ground_state": {"method": "r²SCAN+rVV10", "program": "dft", "energy_above_hull_meV_per_atom": 9, "magnetic_order": "none"}, "run_times": {"this_property": ["r²SCAN+rVV10 single point with band energies, 6 runs (14 atoms, 24 k-points): from 8 s (bands at 79 k-points) to 21 s (bands at 320 k-points) on 16 vCPUs (Intel Xeon), summing to 91 s.", "r²SCAN+rVV10 single point with band energies (14 atoms, 24 k-points, bands at 1 k-point): 12 s on 4 vCPUs (Intel Xeon).", "BoltzTraP2, band interpolation and Boltzmann transport (14 atoms, 4 bands, 604 irreducible k-points): 24 s on 4 vCPUs (AMD EPYC).", "Together these used 27 vCPU-minutes."]}}